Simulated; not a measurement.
{"formula": "ScCo", "space_group": "Pm-3m", "property": "surface energy and work function", "of": {"face": "(1 1 1)", "terminations": ["Co, with Sc at 0.91 Å beneath it as cut", "Sc, with Co at 0.91 Å beneath it as cut"]}, "method": {"name": "r²SCAN on a slab", "program": "dft", "known_error": "In our r²SCAN tests on four faces of Fe and Ni, work functions were 0.25 to 1.0 eV too low, and Fe's mean surface energy matched measurement; other magnets' are untested."}, "notes": ["The slab was started in the crystal's magnetic order, and no other was tried at the face.", "The surface stress is rough: in our test on one face of a metal, it went from 0.8 to 1.9 N/m with the mesh and the thickness.", "The moments are sizes, for each element's outermost atoms, however deep those lie. Each is within a sphere whose radius is about 0.4 of its atom's shortest bond, so a change in that bond at the face changes the value by that alone.", "The slab's two sides differ, so its energy and stress are their means, and any pair of numbers is in the order of the terminations.", "The slab is bare and stoichiometric. A learned potential (PET-OMat) chose its cut and starting positions, from which r²SCAN relaxed it, with its middle held. A reconstruction may have been missed, and no other thickness was tried.", "The remaining notes are on the crystal's structure and ground state.", "r²SCAN can give a metal moments that are too large, or that the real one lacks, and can choose the wrong order."], "caution": "Some of these results are doubtful; see the notes after them.", "structure": {"cell": {"a": 3.138}, "sites": [["Sc", "1a", 0, 0, 0], ["Co", "1b", 0.5, 0.5, 0.5]], "relaxed_in": "r²SCAN", "starting_structure": "a measured one from the Crystallography Open Database", "slab": {"atoms": 48, "thickness_A": 10.9, "surface_cell": {"a": 8.94, "b": 8.84, "gamma": 59.6}}}, "values": {"mean_surface_energy_J_per_m2": 2.04, "work_function_eV": [3.38, 2.9], "mean_tensile_surface_stress_averaged_over_directions_N_per_m": 1.9, "outer_atoms_move_out_from_slab_middle_A": [{"Co": {"least": -1.38, "greatest": 0.17}}, {"Sc": -0.07}], "moment_within_spheres_of_topmost_atoms_μB": [{"Co": {"least": 1.38, "greatest": 1.97}}, {"Co": 1.08}], "their_moment_within_spheres_in_the_crystal_μB": [{"Co": 1.18}, {"Co": 1.18}]}, "ground_state": {"method": "r²SCAN", "program": "dft", "energy_above_hull_meV_per_atom": 0, "magnetic_order": "antiferromagnetic"}, "notes_on_the_results": {"notes": ["Relaxing forms new Co–Co bonds of 2.25 Å in place of severed ones, and doubles the face's cell.", "It moves Co atoms by up to 2.8 Å, so the values are of a face that has rearranged, and may no longer end as it was cut.", "The cut breaks 35.2 Sc–Co (2.72 Å), 17.6 Co–Co (3.09 to 3.16 Å) and 17.6 Sc–Sc (3.09 to 3.16 Å) bonds per nm², for the two new faces together.", "The remaining notes are on the crystal's structure and ground state.", "In its magnetic order, a distortion strains the crystal by up to 1.5%, which is averaged out in the structure that is given."]}, "run_times": {"this_property": ["The learned potential PET-OMat, first guess at the structure, which DFT may not use (4 atoms): 9 s on 4 vCPUs (AMD EPYC).", "The learned potential PET-OMat, screening and relaxations of candidate slabs, 3 runs (at most 96 atoms): from 21 s (1 face) to 86 s (7 faces) on 16 vCPUs, summing to 2.7 min.", "r²SCAN relaxation in a fixed cell (20 atoms, 54 k-points, spin-polarised, cell with vacuum, 4 steps): 1.9 min on 4 vCPUs (AMD EPYC 9R45).", "r²SCAN relaxation in a fixed cell, 3 runs (spin-polarised, cell with vacuum): from 24 s (12 atoms, 144 k-points, 4 steps) to 21 min (48 atoms, 25 k-points, 8 steps) on 16 vCPUs, summing to 23 min.", "r²SCAN single point, 3 runs (spin-polarised): from 35 s (4 atoms, 3,564 k-points) to 9.7 min (20 atoms, 117 k-points, cell with vacuum) on 4 vCPUs, summing to 11 min.", "r²SCAN single point, 3 runs (spin-polarised): from 25 s (8 atoms, 1,782 k-points) to 90 s (24 atoms, 162 k-points, cell with vacuum) on 16 vCPUs (AMD EPYC), summing to 2.5 min.", "r²SCAN single point, 2 runs (spin-polarised): 6 s (8 atoms, 1,764 k-points) and 16 s (48 atoms, 49 k-points, cell with vacuum) on one H100 GPU.", "Together these used 8.5 vCPU-hours and 22 s of an H100.", "These runs were for 4 cuts of its faces together."]}}